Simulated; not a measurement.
{"formula": "Pd3Au8", "space_group": "C2/m", "property": "relaxed structure and formation energy", "method": {"name": "r²SCAN", "program": "dft", "known_error": "On alloys and other crystals with few anions or none in our tests, it missed measured formation enthalpies by 0.05 eV per atom and volumes by 1.5% on average. Its competing phases and elements may have used any of our builds. Put on one zero, their energies agreed within 0.13 meV per atom in nine of ten, but about one magnetic run in fifty ended in another state."}, "notes": ["A learned potential took the relaxation's first steps, and DFT finished it. No distortion of lower symmetry was looked for, except any that an order of spins or orbitals brings, so the crystal may be unstable against one.", "The values with spin–orbit coupling rest on a further run, with no atom moved. All the others leave it out.", "The hull is built from a list of measured and predicted phases of these elements, in the same method. Most of those were relaxed by a learned potential and then loosely by DFT, which in a few left the potential's cell as it was.", "In our tests the cohesive energies of 22 transition metals missed by 0.4 eV per atom on average, and a compound carries its elements' errors in proportion.", "The states at the Fermi level are averaged over about 0.1 eV.", "A label such as Pd1 counts that element's sites, in the structure's order.", "The formation energy is relative to fcc Pd (ferromagnetic in r²SCAN, unlike the real metal; the moments lower that metal by about 10 meV per Pd atom) and fcc Au.", "Our list of phases has no other structure of this formula, so none was compared."], "values": {"formation_energy_eV_per_atom": -0.099, "energy_above_hull_meV_per_atom": 0, "cohesive_energy_eV_per_atom": 3.71, "band_gap_eV": 0.0, "states_at_fermi_level_per_eV_per_atom": 0.26, "unenhanced_sommerfeld_coefficient_mJ_per_K2_per_mol_of_atoms": 0.62, "density_g_per_cm3": 17.08, "volume_Å3_per_atom": 16.75, "magnetic_order": "none", "formation_energy_with_spin_orbit_eV_per_atom": -0.106, "band_gap_with_spin_orbit_eV": 0.0, "states_at_fermi_level_with_spin_orbit_per_eV_per_atom": 0.28, "dimensions_of_bonding": 3, "is_polar": false, "nearest_neighbours_Å": {"Au–Au": 2.82, "Pd–Au": 2.86}, "neighbours": {"Pd1": "12 Au (2 at 2.86, 6 at 2.87 and 4 at 2.89 Å) [cuboctahedron]", "Pd2": "11 Au (4 at 2.86, 3 at 2.87 and 4 at 2.88 Å) and 1 Pd at 2.86 Å [cuboctahedron]", "Au1": "4 Pd (1 at 2.86, 1 at 2.87 and 2 at 2.88 Å) and 8 Au at 2.86 to 2.89 Å [cuboctahedron]", "Au2": "4 Pd (1 at 2.86 and 3 at 2.87 Å) and 8 Au (1 at 2.86, 3 at 2.87 and 4 at 2.89 Å) [cuboctahedron]", "Au3": "7 Au at 2.82 to 2.89 Å and 5 Pd (3 at 2.86 and 2 at 2.87 Å) [cuboctahedron]", "Au4": "8 Au (2 at 2.86 and 6 at 2.87 Å) and 4 Pd (2 at 2.88 and 2 at 2.89 Å) [cuboctahedron]"}, "lowest_mixture_of_other_formulas": [{"formula": "PdAu3", "space_group": "P4/mmm", "share_of_atoms": 0.8, "formation_energy_eV_per_atom": -0.094, "structure_is_by_analogy": true}, {"formula": "Pd4Au7", "space_group": "P-1", "share_of_atoms": 0.2, "formation_energy_eV_per_atom": -0.107, "structure_is_by_analogy": true}], "energy_above_that_mixture_meV_per_atom": -2}, "structure": {"cell": {"a": 9.023, "b": 4.088, "c": 10.351, "beta": 105.21}, "sites": [["Pd", "2a", 0, 0, 0], ["Pd", "4i", 0.0924, 0, 0.6355], ["Au", "4i", 0.1801, 0, 0.2733], ["Au", "4i", 0.2734, 0, 0.9089], ["Au", "4i", 0.3654, 0, 0.5447], ["Au", "4i", 0.4532, 0, 0.1826]], "relaxed_in": "r²SCAN", "before_relaxation": {"source": "a calculated one from the Alexandria database", "space_group": "C2/m", "cell": {"a": 9.129, "b": 4.096, "c": 10.529, "beta": 105.59}, "sites": [["Pd", "2a", 0, 0, 0], ["Pd", "4i", 0.0921, 0, 0.6354], ["Au", "4i", 0.1804, 0, 0.2733], ["Au", "4i", 0.2734, 0, 0.9089], ["Au", "4i", 0.3654, 0, 0.5446], ["Au", "4i", 0.4535, 0, 0.1824]]}}, "notes_on_the_results": {"notes": ["The relaxed crystal is itself among the listed phases, one from Alexandria.", "No lower state came from starting with parallel spins."]}, "run_times": {"relaxation_and_ground_state": ["The learned potential PET-MAD, first guess at the structure, which DFT may not use (11 atoms): 13 s on 4 vCPUs (Intel Xeon).", "r²SCAN single point, 5 runs (11 atoms): from 13 s (54 k-points, spin-polarised) to 36 s (200 k-points, spin-polarised, light settings) on 4 vCPUs, summing to 2.0 min.", "r²SCAN relaxation (11 atoms, 200 k-points, 6 steps): 35 s on 4 vCPUs (Intel Xeon 6975P-C).", "r²SCAN relaxation (11 atoms, 540 k-points, 5 steps): 4 s on one H100 GPU.", "r²SCAN single point with band energies (11 atoms, 288 k-points, bands at 341 k-points): 1.7 min on 4 vCPUs (Intel Xeon Platinum 8259CL).", "r²SCAN single point with density of states (11 atoms, 120 k-points, 960-point k-mesh for the density of states): 34 s on 4 vCPUs (Intel Xeon 6975P-C).", "r²SCAN+SOC single point with density of states (11 atoms, 120 k-points, 960-point k-mesh for the density of states): 4 s on one H100 GPU.", "Together these used 21 vCPU-minutes and 8 s of an H100."]}}